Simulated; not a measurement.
{"formula": "Cu5Zn7", "space_group": "C2/m", "property": "plasma frequency and Fermi velocity", "method": {"name": "r²SCAN", "program": "The DFT code and BoltzTraP2 26.3.1", "known_error": "In our tests on 28 metals, its plasma frequencies missed the measured ones by 13% in the median and were mostly too high, most of all in the magnets Fe and FeSn, at 1.7 and 2.6 times the measured."}, "notes": ["BoltzTraP2 interpolated the bands from 2752 irreducible k-points. The sums over the Fermi surface are at 300 K, without spin–orbit coupling. The plasma frequency is Drude's, unscreened. All electrons are taken to have one mean free path λ, which isn't calculated. Correlations that make electrons heavier are left out."], "structure": {"cell": {"a": 13.409, "b": 2.676, "c": 9.659, "beta": 118.36}, "sites": [["Cu", "2a", 0, 0, 0], ["Cu", "4i", 0.1665, 0, 0.4995], ["Cu", "4i", 0.3038, 0, 0.2544], ["Zn", "2d", 0, 0.5, 0.5], ["Zn", "4i", 0.0338, 0, 0.7527], ["Zn", "4i", 0.3319, 0, 0.9926], ["Zn", "4i", 0.3601, 0, 0.7432]], "relaxed_in": "r²SCAN", "starting_structure": "a calculated one from the Alexandria database"}, "values": {"plasma_frequency_eV": 7.89, "rms_fermi_velocity_1e5_m_per_s": 11.0, "resistivity_times_mean_free_path_1e-16_ohm_m2": 9.14, "lowest_plasma_frequency_eV": 7.7, "highest_plasma_frequency_eV": 8.17, "resistivity_times_mean_free_path_along_best_axis_1e-16_ohm_m2": 8.81, "resistivity_times_mean_free_path_along_worst_axis_1e-16_ohm_m2": 9.79}, "ground_state": {"method": "r²SCAN", "program": "dft", "energy_above_hull_meV_per_atom": 48, "magnetic_order": "none"}, "notes_on_the_results": {"notes": ["The plasma frequency is 8.17 eV at 15° from [101], 7.78 at 5° from [10−1] and 7.70 along b, with a root mean square of 7.89. On their own k-mesh, these sums have 0.25 states per eV and atom at the Fermi level.", "The resistivity times λ is 8.81 × 10⁻¹⁶ Ω m² along b, 8.87 at 11° from the normal to the bc plane and 9.79 at 11° from c, with a harmonic mean of 9.14."]}, "run_times": {"this_property": ["r²SCAN single point with band energies, 9 runs (12 atoms, 300 k-points): from 7 s (bands at 137 k-points) to 30 s (bands at 917 k-points) on 16 vCPUs (AMD EPYC), summing to 3.5 min.", "BoltzTraP2, band interpolation and Boltzmann transport, 4 runs (12 atoms, 6 bands): from 11 s (137 irreducible k-points) to 40 s (2,752 irreducible k-points) on 4 vCPUs (Intel Xeon), summing to 79 s.", "Together these used 60 vCPU-minutes."]}}